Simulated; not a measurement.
{"formula": "MgRh5Ga4", "space_group": "P4/mmm", "property": "optical response and colour of a metal", "method": {"name": "r²SCAN", "program": "dft", "known_error": "In our tests on 21 metals, its reflectance near 633 nm missed the measured one by 4 percentage points in the median, but by 19 to 28 in copper, TiN and AuAl₂, and in an earlier test by 38 in VN."}, "notes": ["The spectrum is that of independent particles, without local fields or spin–orbit coupling. The free electrons' damping isn't calculated, but taken as 0.1 eV. The transitions between bands are smeared by 0.1 eV, and their lifetimes, which would smooth peaks and dips, are left out.", "A reflectance is a flat surface's at normal incidence, and the colour is that of its mirror reflection in daylight. They and ε are means over polarisations. The film is free-standing and has that mean ε, and the sunlight is AM1.5G. The sphere is far smaller than the wavelength, and a value for a range is a mean over photon energy.", "The lowest plasmon is taken as the first energy at which ε₁ rises through zero with an ε₂ under 2, or under 5 if that zero is sharp. The strongest peak of energy loss can lie far higher. Over 8 eV ε₁ often grazes zero, so the plasmon can be many eV wide, and another zero could have counted. Its energy hasn't been tested against measurement."], "structure": {"cell": {"a": 3.015, "c": 15.108}, "sites": [["Mg", "1a", 0, 0, 0], ["Rh", "1d", 0.5, 0.5, 0.5], ["Rh", "2h", 0.5, 0.5, 0.1095], ["Rh", "2h", 0.5, 0.5, 0.3039], ["Ga", "2g", 0, 0, 0.1996], ["Ga", "2g", 0, 0, 0.4002]], "relaxed_in": "r²SCAN", "starting_structure": "a calculated one from the Open Quantum Materials Database"}, "values": {"unscreened_plasma_energy_of_free_electrons_eV": 4.39, "least_unscreened_plasma_energy_over_polarisations_eV": 3.63, "polarisation_of_plasmon_and_onset": "across c", "lowest_plasmon_eV": 19.19, "interband_onset_eV": null, "reflectance_percent": {"450 nm": 48, "550 nm": 50, "633 nm": 49, "650 nm": 49}, "permittivity_at_633_nm": {"ε1": 3.3, "ε2": 17}, "interband_ε2": {"0.5 eV": 38, "0.75 eV": 21, "1 eV": 20, "1.25 eV": 23, "1.5 eV": 21, "2 eV": 17, "3 eV": 13, "5 eV": 4.9}, "colour_CIELAB": {"L*": 75, "a*": -1, "b*": 1, "C*": 1}, "sunlight_absorbed_by_an_opaque_piece_percent": 47, "daylight_through_a_10_nm_film_percent": 25, "width_of_hyperbolic_range_eV": 0.0, "absorption_of_a_small_sphere_in_water_um2_per_um3": {"400 to 700 nm": 15, "700 to 1350 nm": 6.2}, "mean_interband_ε2_from_800_to_2500_nm": 23}, "ground_state": {"method": "r²SCAN", "program": "dft", "energy_above_hull_meV_per_atom": 34, "magnetic_order": "none"}, "notes_on_the_results": {"notes": ["The free electrons' plasma energy is 4.39 eV (4.7 across c and 3.6 along c). The plasmon is given for light polarised across c, where the crystal conducts best. That polarisation's ε₁ first rises through zero at 0.99 eV, but with an ε₂ of 20 that is too damped to count as a plasmon. The lowest zero that is sharp, or has little loss, is the plasmon at 19.19 eV.", "Up to 8 eV, the mean ε₂ of the transitions between bands has local peaks of 39 at 0.4 eV and 9.7 at 6.2 eV. For light polarised across c, the ε₂ of the transitions between bands is already over 1 at 0.3 eV, the lowest energy that is looked at, so no onset is given. A clear window, in which it stays under 1 just above the plasmon, is looked for only where the plasmon lies under 5 eV.", "Between 0.5 and 5 eV, a small sphere of it in water absorbs with its most prominent peak at 4.40 eV, where its cross-section for each volume is 58 μm² per μm³ and ε is 0.07 + 5.9i. The sphere's plasmon needs ε₁ near −3.5 and a small ε₂.", "From 3.01 eV to 3.50 eV, ε₁ is negative for one polarisation and positive for another, and that is the widest of several such stretches. But to count as hyperbolic it has to be larger in size than ε₂ in both, and no such range is 0.05 eV wide. Within that stretch it comes nearest at 3.28 eV, where ε is −1.1 + 11i across c and 0.96 + 11i along c."]}, "run_times": {"this_property": ["r²SCAN single point with independent-particle optics (10 atoms, 392 k-points, 144 bands, k·p interpolation between the k-points): 1.7 min on 4 vCPUs (AMD EPYC)."]}}